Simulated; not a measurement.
{"formula": "Tl2NbCl6", "space_group": "I4/mmm", "property": "magnetic ordering temperature, exchange couplings and magnons", "method": {"name": "r²SCAN+rVV10 fit to collinear orders' energies, with a classical Monte Carlo", "program": "The DFT code and UppASD 6.0.2", "known_error": "On insulators in our tests, it came within a quarter of the measured ordering temperature for 8 of 17, and was mostly too high."}, "notes": ["These values belong to the calculated collinear order, which may well not be the real one, and another order would have others.", "The couplings are from the energies of collinear orders, with the relaxed crystal held. 12 runs were made, in cells of up to 36 atoms. The k-meshes have 18 to 36 points.", "The model leaves out anisotropy, which can hold a collinear order against a small gain.", "The Curie–Weiss temperature is much rougher than an ordering temperature, and can have the wrong sign where couplings compete.", "A coupling's neighbours are the number of such pairs that an atom of its first site has, on average.", "With the same couplings, quantum spins S would have mean-field and Curie–Weiss temperatures (S + 1)/S times as large as these classical ones.", "The values leave out spin–orbit coupling.", "The remaining notes are on the crystal's structure and ground state.", "Without a U, the gap in r²SCAN+rVV10 of a compound with moments on an open d shell can be several times too narrow.", "r²SCAN+rVV10 can choose the wrong magnetic order, or give one to a crystal that really has none."], "caution": "Some of these results are doubtful; see the notes after them.", "values": {"neel_temperature_K": null, "mean_field_temperature_K": null, "curie_weiss_temperature_K": -29, "model_keeps_the_order": false, "magnon_bandwidth_meV": null, "mean_spins_with_what_they_induce_μB": {"Nb": 1.0}, "chief_couplings": [{"pair": "Nb–Nb", "distance_Å": 6.86, "neighbours": 8, "spins": "opposed", "J_meV": -0.19}, {"pair": "Nb–Nb", "distance_Å": 7.17, "neighbours": 4, "spins": "parallel", "J_meV": -1.47}]}, "structure": {"cell": {"a": 7.169, "c": 9.247}, "sites": [["Tl", "4d", 0, 0.5, 0.25], ["Nb", "2a", 0, 0, 0], ["Cl", "4e", 0, 0, 0.256], ["Cl", "8h", 0.2407, 0.2407, 0]], "relaxed_in": "r²SCAN+rVV10", "starting_structure": "a calculated one, made by putting other elements into a structure from the Materials Project or the Crystallography Open Database and relaxing it with the learned potential PET-OMat"}, "ground_state": {"method": "r²SCAN+rVV10", "program": "dft", "energy_above_hull_meV_per_atom": 0, "magnetic_order": "antiferromagnetic"}, "notes_on_the_results": {"notes": ["They are fitted to E = −Σ J e·e over pairs of unit vectors, so a positive J favours parallel spins. There are 3 couplings, out to 9.2 Å, which take in those of longer bonds. Of the couplings, 1 is too small to tell from none, and taken as none. The fit misses the energies by 0.03 meV per spin, where those energies span 6.7 meV per spin. One of the orders lies 5.1 meV per spin below the calculated order.", "All of one atom's couplings add up to: Nb −4.34 meV. In such a sum each counts as positive where it favours this order. In the model, parallel spins lie 1.5 meV per spin above this order, with the structure held.", "Cooled in UppASD, the model ends in a spiral or canted state, 5.1 meV per spin below this order. In that state the Nb–Nb pairs at 6.86 Å that are opposed in this order have a mean cosine of 0.00, and the Nb–Nb pairs at 7.17 Å that are parallel in this order have a mean cosine of −1.00.", "In a classical Monte Carlo (UppASD) the cooled state orders at 9.8 K, against 23 K in mean field. Since that state isn't the collinear order that was calculated, neither of its temperatures is given as a value. In one direction its order has next to no stiffness, since its layers or chains are hardly coupled or since couplings cancel, and a lone layer or chain of such spins never quite orders. So the Monte Carlo's figure is only an estimate: the temperature at which the order spreads across the finite sample that was simulated, or across one of its layers. Whether and where the real crystal orders would depend on its anisotropy and on quantum fluctuations, which are left out.", "The remaining notes are on the crystal's structure and ground state.", "The crystal's relaxation began in space group Fm-3m with 9 atoms in the primitive cell, and didn't keep that symmetry."]}, "run_times": {"this_property": ["r²SCAN+rVV10 single point, 2 runs (18 atoms, 36 k-points, spin-polarised): 15 to 21 s each on 4 vCPUs (Intel Xeon).", "r²SCAN+rVV10 single point, 10 runs (36 atoms, spin-polarised): from 15 s (3×3×3 k-mesh) to 44 s (24 k-points) on 16 vCPUs (Intel Xeon), summing to 4.2 min.", "UppASD, classical Heisenberg Monte Carlo temperature scan with the model's ground state (2 spins and 12 couplings per cell, supercells of some thousands of spins): 53 s on 16 vCPUs (Intel Xeon).", "Together these used 84 vCPU-minutes."]}}